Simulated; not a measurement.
{"formula": "TlHgI", "space_group": "P4/nmm", "property": "orbital make-up of the electronic states", "method": {"name": "r²SCAN+rVV10, with Löwdin's projections of the states", "program": "our DFT code", "known_error": "In our tests on 61 crystals, our DFT code and VASP agreed within 0.05 eV on a centre and 1 point on a share nine times in ten, but another choice of orbitals often changes a share by 10 to 60% of itself, and typically moves a centre by 0.1 eV, or by 0.3 for an early metal's d and 0.7 for a metal's p."}, "notes": ["Our DFT code projects the states on free atoms' orbitals, made orthogonal by Löwdin's method, and our own script averages over energy, so counts and shares are approximate.", "A shell's centre is the mean energy of the middle 80% of its filled states, over all its element's atoms, and its marks are the means around their 10% and 90% points. Its count includes its share of the bonds, so a formally empty shell has one too.", "Energies are from the valence-band top, and states are counted down to −17 eV. A shell may have gaps between its marks, so its centre is a mean and needn't be a level. Weight in a distant band can pull a mark far out, and the centre too.", "The shares of the highest filled and the lowest empty state are means over any states that are degenerate with them. Those within 0.3 eV can differ, since a flatter band nearby can outweigh that state.", "These states are calculated without spin–orbit coupling, which would split Hg 5d, I 5p and Tl 6p.", "The remaining notes are on the crystal's structure and ground state.", "Without spin–orbit coupling, the gap in r²SCAN+rVV10 of a halide of Tl or Pb is typically about 10% too narrow.", "With spin–orbit coupling a gap in r²SCAN+rVV10 is usually too narrow, so it needn't be nearer the real one than the gap without."], "caution": "Some of these results are doubtful; see the notes after them.", "structure": {"origin_choice": 2, "cell": {"a": 4.813, "c": 8.974}, "sites": [["Tl", "2c", 0.25, 0.25, 0.2836], ["Hg", "2a", 0.75, 0.25, 0], ["I", "2c", 0.25, 0.25, 0.6543]], "relaxed_in": "r²SCAN+rVV10", "starting_structure": "a calculated one from the Alexandria database"}, "values": {"filled_shells": {"Tl 6s": {"electrons_per_atom": 2.0, "centre_eV": -4.91, "lower_mark_eV": -6.7, "upper_mark_eV": -1.3}, "Tl 6p": {"electrons_per_atom": 1.2, "centre_eV": null, "lower_mark_eV": null, "upper_mark_eV": -1.8}, "Hg 5d": {"electrons_per_atom": 10.0, "centre_eV": -6.22, "lower_mark_eV": -6.7, "upper_mark_eV": -5.8}, "I 5p": {"electrons_per_atom": 5.2, "centre_eV": -2.22, "lower_mark_eV": -4.5, "upper_mark_eV": -1.3}}, "shares_within_0.3_eV_of_the_valence_band_top_percent": {"I 5p": 4, "Tl 6p": 1, "Hg 5d": 1, "the rest": 94}, "shares_within_0.3_eV_of_the_conduction_band_bottom_percent": {"Tl 6p": 56, "I 5p": 4, "Tl 6s": 1, "the rest": 38}, "shares_of_the_highest_filled_state_percent": {"Hg 5d": 1, "the rest": 99}, "shares_of_the_lowest_empty_state_percent": {"Tl 6p": 61, "Tl 6s": 1, "I 5p": 1, "the rest": 36}}, "ground_state": {"method": "r²SCAN+rVV10", "program": "our DFT code", "energy_above_hull_meV_per_atom": 37, "magnetic_order": "none"}, "notes_on_the_results": {"notes": ["Part of Tl 6p lies far down, among the s bands, which pull its lower mark down to −11.5 eV, and can pull its centre too, which comes out at −3.91 eV, so neither is given as a value.", "The rest of the states lies in shells that aren't named, such as most elements' outer s, or in no orbital, as between the atoms. At the valence-band top it is so large that the named shells are a poor description. Most metals' empty p shells aren't projected on, so their neighbours' counts and shares take in part of that weight.", "The remaining notes are on the crystal's structure and ground state.", "The crystal's strongest bonds, judged by their lengths, formed layers before its relaxation, and now form a three-dimensional network."]}, "run_times": {"this_property": ["Our DFT code, r²SCAN+rVV10 single point with density of states (6 atoms, 144 k-points, 1,008-point k-mesh for the density of states): 8 s on 16 vCPUs (Intel Xeon)."]}}